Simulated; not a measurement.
{"series": "S between two crystals of Rh(111)", "what_changes": "its amount", "about": "These values are gathered from the members' own records, and the series may have further members that aren't given here. A pair of members is compared in the methods that have both. The methods disagree on it if two put it in opposite orders, each by more than any stated margin, and it's otherwise too close to tell if one is within that margin. Signs are counted likewise. A percentage is null where the mean size is within the margin. Agreement between methods doesn't show that they're right.", "quantities": [{"quantity": "the specific resistance at 300 K, in fΩ m²", "methods_and_checks": ["Landauer transmission at zero bias between perfect leads, by plane-wave DFT, with every method on one structure. The value is 1/G − (1/G₁ + 1/G₂)/2, where G₁ and G₂ are the ballistic conductances of the two leads alone. A join with foreign atoms is in the lowest form that was found with the conductors' faces free to rearrange, and not as a process would leave it. Leads of one conductor are aligned or twinned, so their clean join has no ordinary grain boundary and little or no resistance, whereas two conductors' has its own. Its values can differ twofold between nearly tied forms, or between repeats. This method missed its lab check. On sharp joins of 27 pairs of elemental metals, the main method differed from the resistances measured in cold, mostly sputtered multilayers by a factor of 1.8 on average, with 16 too high, and several off by over threefold. A magnet counted by a quarter of the sum of its two spins' resistances. Without the 4 pairs that mix most in those samples the mean factor was 1.6. Where two pairs' measurements differ by over 75%, it ordered them rightly 83% of the time. Through a layer of h-BN it was many orders of magnitude under the one measurement, whose transferred sheet may not have been in clean contact. We found no usable measurement for a conducting liner, a residue or a compound's join."], "members": [{"member": "about 3 S atoms per nm²", "note": "It has 3.6 per nm². From the bottom up, the repeat's layers of atoms around the S are 9 Rh / 7 Rh + 2 S / 9 Rh, with 2.2 and 2.2 Å between their mean heights. The plane there that the fewest bonds between the leads' atoms cross has 70% as many as in the lower crystal, counting a bond as fading from 2.77 to 3.09 Å. Other forms, in r²SCAN: 0.362 (0.00 J/m² higher) and 0.253 (0.01 J/m² higher).", "r²SCAN": 0.294, "PBEsol": 0.298, "LAK": 0.289}, {"member": "about 7.5 S atoms per nm²", "note": "It has 7.1 per nm². From the bottom up, the repeat's layers of atoms around the S are 9 Rh / 9 Rh / 5 Rh + 4 S / 9 Rh, with 2.2, 2.3 and 2.3 Å between their mean heights. The plane there that the fewest bonds between the leads' atoms cross has 41% as many as in the lower crystal, counting a bond as fading from 2.77 to 3.09 Å. Other forms, in r²SCAN: 0.599 (0.03 J/m² higher) and 0.574 (0.13 J/m² higher).", "r²SCAN": 0.653, "PBEsol": 0.639, "LAK": 0.652}, {"member": "about 12 S atoms per nm²", "note": "It has 12.4 per nm². From the bottom up, the repeat's layers of atoms around the S are 9 Rh / 5 Rh + 4 S / 6 Rh + 3 S (over 0.8 Å) / 9 Rh / 9 Rh, with 2.3, 2.3, 2.2 and 2.2 Å between their mean heights. The plane there that the fewest bonds between the leads' atoms cross has 24% as many as in the lower crystal, counting a bond as fading from 2.77 to 3.09 Å. Other forms, in r²SCAN: 1.37 (0.04 J/m² higher) and 1.03 (0.05 J/m² higher).", "r²SCAN": 1.03, "PBEsol": 0.998, "LAK": 1.04}], "agreement": {"margin": 0.02, "all methods": {"on_each_member's_sign": {"agree": 3, "disagree": 0}, "on_each_pair's_order": {"agree": 3, "disagree": 0}}, "PBEsol against r²SCAN": {"on_each_member's_sign": {"agree": 3, "disagree": 0}, "on_each_pair's_order": {"agree": 3, "disagree": 0}, "mean_difference": -0.014, "mean_absolute_difference_as_percent_of_the_mean_size": 2.5, "mean_absolute_difference_in_changes_between_members_as_percent_of_their_mean_size": 4.9}, "LAK against r²SCAN": {"on_each_member's_sign": {"agree": 3, "disagree": 0}, "on_each_pair's_order": {"agree": 3, "disagree": 0}, "mean_difference": 0.00133, "mean_absolute_difference_as_percent_of_the_mean_size": 0.8, "mean_absolute_difference_in_changes_between_members_as_percent_of_their_mean_size": 2.0}}}, {"quantity": "the least work of separation that was found, with the foreign atoms free to take either face, in J/m²", "methods_and_checks": ["Plane-wave DFT, at 0 K, with the other methods as single points. A join with foreign atoms is in the lowest form that was found with the conductors' faces free to rearrange, and not as a process would leave it. Leads of one conductor are aligned or twinned, so their clean join has no ordinary grain boundary and little or no resistance, whereas two conductors' has its own. Its values can differ twofold between nearly tied forms, or between repeats. The work of separation is the least that was found for a cut at the join, with the foreign atoms free to take any place on either face, so a fast crack may need more. The leads' atoms only relax after each such move, though that can rebuild a face. None comes from or goes to the bulk on parting, so the faces keep any vacancies of the join. Works of adhesion missed our lab check, on 12 similar pairs, nearly all with Cu. Clean cells at 0 K differed from the measurements, most of which were made hot, by 99% of their size on average (10 too high)."], "members": [{"member": "about 3 S atoms per nm²", "note": "It has 3.6 per nm². From the bottom up, the repeat's layers of atoms around the S are 9 Rh / 7 Rh + 2 S / 9 Rh, with 2.2 and 2.2 Å between their mean heights. The plane there that the fewest bonds between the leads' atoms cross has 70% as many as in the lower crystal, counting a bond as fading from 2.77 to 3.09 Å. On parting, 1 Rh of the leads moved by over 1 Å (up to 1.3), and the work includes whatever that rebuilding gains.", "r²SCAN": 3.34, "PBEsol": 3.72, "RPBE": 2.49}, {"member": "about 7.5 S atoms per nm²", "note": "It has 7.1 per nm². From the bottom up, the repeat's layers of atoms around the S are 9 Rh / 9 Rh / 5 Rh + 4 S / 9 Rh, with 2.2, 2.3 and 2.3 Å between their mean heights. The plane there that the fewest bonds between the leads' atoms cross has 41% as many as in the lower crystal, counting a bond as fading from 2.77 to 3.09 Å. On parting, 4 Rh of the leads moved by over 1 Å (up to 3.3), and the work includes whatever that rebuilding gains.", "r²SCAN": 2.45, "PBEsol": 2.75, "RPBE": 1.7}, {"member": "about 12 S atoms per nm²", "note": "It has 12.4 per nm². From the bottom up, the repeat's layers of atoms around the S are 9 Rh / 5 Rh + 4 S / 6 Rh + 3 S (over 0.8 Å) / 9 Rh / 9 Rh, with 2.3, 2.3, 2.2 and 2.2 Å between their mean heights. The plane there that the fewest bonds between the leads' atoms cross has 24% as many as in the lower crystal, counting a bond as fading from 2.77 to 3.09 Å. On parting, 4 Rh of the leads moved by over 1 Å (up to 2.5), and the work includes whatever that rebuilding gains. A small or negative work, as in RPBE, is unsure, since these methods have no long-range dispersion and only r²SCAN relaxed the gap.", "r²SCAN": 0.81, "PBEsol": 1.01, "RPBE": 0.08}], "agreement": {"margin": 0.05, "all methods": {"on_each_member's_sign": {"agree": 3, "disagree": 0}, "on_each_pair's_order": {"agree": 3, "disagree": 0}}, "PBEsol against r²SCAN": {"on_each_member's_sign": {"agree": 3, "disagree": 0}, "on_each_pair's_order": {"agree": 3, "disagree": 0}, "mean_difference": 0.293, "mean_absolute_difference_as_percent_of_the_mean_size": 13.3, "mean_absolute_difference_in_changes_between_members_as_percent_of_their_mean_size": 7.1}, "RPBE against r²SCAN": {"on_each_member's_sign": {"agree": 3, "disagree": 0}, "on_each_pair's_order": {"agree": 3, "disagree": 0}, "mean_difference": -0.777, "mean_absolute_difference_as_percent_of_the_mean_size": 35.3, "mean_absolute_difference_in_changes_between_members_as_percent_of_their_mean_size": 4.7}}}]}